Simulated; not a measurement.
{"formula": "YB6", "space_group": "Pm-3m", "property": "dilute substitutional solute", "of": {"solute": "Fe"}, "method": {"name": "r²SCAN supercell, relaxed in a fixed cell and corrected for its strain", "program": "dft", "known_error": "In pure non-magnetic metals, plain r²SCAN missed 22 measured heats of solution by 0.13 eV on average and up to 0.5, 32 changes of volume by 0.6 Å³ and up to 3.8, with transition metals' the worst, and 18 bindings with a vacancy by 0.07 eV and up to 0.2, and all three heats at saturation were 0.3 to 0.7 eV too high; no compound was checked."}, "notes": ["One atom of Fe took the place of one of Y or B in a supercell of 84 atoms that repeats every 10.0 Å, and the atoms were relaxed in the fixed cell. Each of two unlike sites was calculated."], "caution": "Some of these results are doubtful; see the notes after them.", "structure": {"cell": {"a": 4.089}, "sites": [["Y", "1a", 0, 0, 0], ["B", "6f", 0.1989, 0.5, 0.5]], "relaxed_in": "r²SCAN", "starting_structure": "a calculated one from the Materials Project"}, "values": {"replaces": "Y", "heat_of_solution_from_its_element_eV": 1.22, "chemical_potential_of_the_replaced_atom_for_that_heat_from_its_element_eV": -3.23, "heat_of_solution_at_saturation_eV": 1.73, "change_of_volume_Å3_per_solute_atom": 3.6, "solute_moment_μB": 2.8}, "ground_state": {"method": "r²SCAN", "program": "dft", "energy_above_hull_meV_per_atom": 13, "magnetic_order": "none"}, "notes_on_the_results": {"notes": ["Its heat of solution on Y is 1.22 eV, counted from ferromagnetic bcc Fe (space group Im-3m). That is for the growth of the host that favours the solute most, with a chemical potential, counted from the element at 0 K, of −3.23 eV for Y, in equilibrium with solid YB₄ from the Materials Project and solid YB₁₂ from the Materials Project. The heat would be 3.37 eV on B, in the growth that favours each. At saturation the heat on Y is 1.73 eV, with chemical potentials, counted from the elements at 0 K, of −0.51 eV for Fe and −3.23 eV for Y, in equilibrium with solid YB₄ from the Materials Project, solid YB₁₂ from the Materials Project and solid FeB from the Materials Project. The higher the heat at saturation, the less dissolves. r²SCAN puts the magnetic metal Fe too low in energy beside many of its compounds, so a heat that is counted from it may be some tenths of an eV too high, above all where the solute loses its moment.", "With the Fe on Y, relaxing moves the nearest atoms: 24 B by 0.01 Å outwards on average. The Fe ends 1.35 Å off the site, and as nearest neighbours has 8 B at 2.33 Å. By the cell's stress and the host's bulk modulus, each atom of Fe would swell the crystal by 3.6 Å³, or 37% of a mean atom's volume. The Fe has a moment of 2.79 μB. A real solute's may fluctuate or be screened, which this calculation can't show, and its size and heat depend on it. The cell has a net moment of 2.99 μB, along the solute's.", "On B the Fe would change the volume by +15.4 Å³, has next to no moment, and has 5 B at 1.76 to 1.98 Å.", "No site between the atoms was calculated. Each cell was relaxed again after the Fe had been pushed 0.3 Å off its place, so that no symmetry could hold it. That lowered the cell's energy by 0.84 eV for the lone Fe on Y, and the results above are for that form. A lower form may still have been missed. Zero-point motion and the entropy of vibrations are left out."]}, "run_times": {"this_property": ["Choice of a supercell: 4 s on 16 vCPUs (AMD EPYC).", "r²SCAN single point (7 atoms, 2,304 k-points): 11 s on 4 vCPUs (AMD EPYC).", "r²SCAN single point, 2 runs (7 atoms, 2,304 k-points): 24 s each on 4 vCPUs (AMD EPYC).", "r²SCAN single point, 6 runs (84 atoms): from 26 s (3×3×3 k-mesh, spin-polarised) to 5.7 min (192 k-points, spin-polarised) on 16 vCPUs (AMD EPYC), summing to 16 min.", "r²SCAN relaxation in a fixed cell, 9 runs (84 atoms, 3×3×3 k-mesh): from 17 s (4 steps) to 3.1 min (spin-polarised, 9 steps) on 16 vCPUs (AMD EPYC), summing to 10 min.", "Together these used 6.9 vCPU-hours.", "Its runs, timed or not, include those on the perfect crystal, but not any shared ones behind its elements' energies and its competing phases."]}}